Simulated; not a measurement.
{"formula": "Ca3SiO", "space_group": "Imma", "property": "point defect", "of": {"defect": "Si on O's site"}, "method": {"name": "HSE06 supercell at one k-point, with the atoms held where r²SCAN left them after a search in PBEsol, and corrected for its size", "program": "VASP 6.6.1, with our DFT code for the band gap and the permittivities, and pydefect 0.10.1 for the correction", "known_error": "This sort of defect wasn't checked systematically, but donors' levels deeper than 0.1 eV were 0.3 eV from measured ones on average, and anion vacancies' 0.5 eV."}, "notes": ["Charges from +2 to −2 were calculated, in a supercell of 60 atoms whose images lie 11.5 Å apart. There, at one mean-value k-point, away from Γ, VASP relaxed 17 defect structures with PBEsol, and then, with r²SCAN, the best at each charge that the defect held. A relaxation stops, often at its first step in the second functional, once it is predicted to gain under 4 meV more in the first or 8 meV in the second, and that gain is counted. One that runs out of steps may have up to 50 meV left. The size correction (after Kumagai and Oba) uses a static permittivity of 28 to 32 by axis, from our DFT code's perturbation theory with r²SCAN. That functional gives this crystal a direct gap of only 0.30 eV, so the permittivity is a rough one, from a coarse k-mesh that avoids the points of high symmetry.", "The remaining notes are on the crystal's structure and ground state.", "A measured crystal that otherwise matches it is reported with a distortion to a lower symmetry, which the calculated one lacks."], "caution": "Some of these results are doubtful; see the notes after them.", "structure": {"cell": {"a": 6.636, "b": 9.387, "c": 6.659}, "sites": [["Ca", "4e", 0, 0.25, 0.0361], ["Ca", "8g", 0.25, 0.5184, 0.25], ["Si", "4e", 0, 0.25, 0.501], ["O", "4a", 0, 0, 0]], "relaxed_in": "r²SCAN", "starting_structure": "a calculated one from the Materials Project"}, "values": {"host_band_gap_eV": 0.59, "stable_charges": null, "transition_levels": [{"charges": "+1/-1", "above_valence_band_eV": null, "below_conduction_band_eV": null}, {"charges": "-1/-2", "above_valence_band_eV": 0.48, "below_conduction_band_eV": 0.11}]}, "ground_state": {"method": "r²SCAN", "program": "our DFT code", "energy_above_hull_meV_per_atom": 0, "magnetic_order": "none"}, "notes_on_the_results": {"notes": ["VASP then ran HSE06 on five of the defect's structures and on the perfect cell, with the atoms held. Those are the states that were stable in r²SCAN or might become so, and the hybrid hasn't tested any other charge. The valence-band top is the perfect cell's highest level, moved by r²SCAN's step from its k-point to the true top, and the gap of 0.6 eV is HSE06's by our DFT code.", "At a charge of 0 it was run only without spin, between two states that have spin. So a lower state there may have been missed, and the level that skips it isn't settled.", "As the Fermi level rises through the gap, the defect's charge seems to go from +1 to −1, then −2. (+1/−1) isn't settled, and came out 0.20 eV above the valence-band top and 0.39 eV below the conduction-band bottom. It takes more than one electron at once, but there the charge 0 lies 0.05 eV higher, so near that a negative U isn't shown. (−1/−2) lies 0.48 eV above the valence-band top and 0.11 eV below the conduction-band bottom.", "Counting from the valence-band top, the study from r²SCAN's energies, in the same gap, has (+1/−1) at 0.18 eV; (−1/−2) at 0.55 eV.", "At a charge of −2, it has 1 Si at 2.27 Å, where O had 6 Ca at 2.36 Å (of which 6 Ca are now 2.84 to 5.30 Å away), and lies 3.5 Å off the site, and one Si atom has moved 1.1 Å away from the defect's site. At a charge of −1, with one unpaired electron and 64% of the atoms' spin on one Si and five Ca, it has 1 Si at 2.25 Å, where O had 6 Ca at 2.36 Å (of which 6 Ca are now 2.79 to 5.18 Å away), and lies 3.3 Å off the site, and one Si atom has moved 1.0 Å away from the defect's site. At a charge of +1, with one unpaired electron and 73% of the atoms' spin on five Ca and one Si, it has 2 Si at 2.36 to 2.59 Å and 2 Ca at 2.63 to 2.74 Å, where O had 6 Ca at 2.36 Å (of which 4 Ca are now 3.01 to 4.90 Å away), and lies 2.7 Å off the site, and 2 Ca atoms have moved 0.6 to 0.8 Å off their sites.", "That near the conduction-band bottom, and at so high a charge, (−1/−2) may not lie in the gap at all, given the error of the correction for the cell's size.", "At a charge of −2, −1 and +1 it has moved so far that it is really an interstitial beside a vacancy. Only the nearest neighbours are listed, so longer bonds may be left out.", "The remaining notes are on the crystal's structure and ground state.", "In r²SCAN, a gap as narrow as this crystal's is often half the real one, or less."]}, "run_times": {"this_property": ["Our DFT code, r²SCAN single point (10 atoms, 48 k-points): 4 s on 4 vCPUs (AMD EPYC).", "Our DFT code, HSE06 single point (10 atoms, 4×4×4 k-mesh): 19 s on 16 vCPUs (AMD EPYC).", "Our DFT code, r²SCAN single point with band energies (10 atoms, 108 k-points, bands at 4 k-points): 10 s on 4 vCPUs (AMD EPYC).", "Our DFT code, r²SCAN DFPT permittivity and Born charges with their ground state (10 atoms, 48 k-points): 64 s on 16 vCPUs (AMD EPYC).", "Our DFT code, r²SCAN DFPT Γ-point phonons with their ground state (10 atoms, 48 k-points): 5.3 min on 16 vCPUs (AMD EPYC).", "pydefect, finite-size charge corrections, 21 runs: 1 to 3 s each on 4 vCPUs (AMD EPYC), summing to 41 s.", "Its runs, timed or not, include those on the perfect crystal, and the semilocal search for the defect's structures."]}}